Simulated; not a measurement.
{"formula": "Ba3Au2Ga4", "space_group": "C2/m", "property": "electric field gradients and quadrupole couplings", "method": {"name": "r²SCAN", "program": "dft", "known_error": "These runs use's own PAW data, which differ from the ground state's."}, "notes": ["The gradients are for atoms at rest. Vzz is the tensor's principal value of largest size. A coupling is the size of eQVzz/h, for the isotope's tabulated quadrupole moment Q (Stone, IAEA, INDC(NDS)-0833, 2021). A site's number counts its element's sites in the structure's order.", "Spin–orbit coupling is left out, which can move the gradients at and beside Au. In our tests it moved some heavy elements' by next to nothing, and Bi's in Bi₂Se₃ by over half."], "caution": "Some of these results are doubtful; see the notes after them.", "values": {"sites": {"Ba1": {"Vzz_1e21_V_per_m2": -11.3, "asymmetry": 0.49, "isotope": "137Ba", "quadrupole_coupling_size_MHz": 64.5, "highest_NQR_line_MHz": 33.5}, "Ba2": {"Vzz_1e21_V_per_m2": -10.8, "asymmetry": 0.28, "isotope": "137Ba", "quadrupole_coupling_size_MHz": 61.8, "highest_NQR_line_MHz": 31.3}, "Au": {"Vzz_1e21_V_per_m2": 33.7, "asymmetry": 0.36, "Vzz_axis": "at 90° to its shortest bond (to Ga)", "isotope": "197Au", "quadrupole_coupling_size_MHz": 446, "highest_NQR_line_MHz": 228}, "Ga1": {"Vzz_1e21_V_per_m2": -3.44, "asymmetry": 0.01, "isotope": "69Ga", "quadrupole_coupling_size_MHz": 14.2, "highest_NQR_line_MHz": 7.12}, "Ga2": {"Vzz_1e21_V_per_m2": 5.15, "asymmetry": 0.81, "isotope": "69Ga", "quadrupole_coupling_size_MHz": 21.3, "highest_NQR_line_MHz": 11.7}}}, "structure": {"cell": {"a": 12.605, "b": 4.405, "c": 9.34, "beta": 95.91}, "sites": [["Ba", "2a", 0, 0, 0], ["Ba", "4i", 0.3254, 0, 0.3313], ["Au", "4i", 0.3914, 0, 0.7266], ["Ga", "4i", 0.0501, 0, 0.3917], ["Ga", "4i", 0.2773, 0, 0.9493]], "relaxed_in": "r²SCAN", "starting_structure": "a calculated one from the Alexandria database"}, "ground_state": {"method": "r²SCAN", "program": "dft", "energy_above_hull_meV_per_atom": 52, "magnetic_order": "none"}, "notes_on_the_results": {"notes": ["By Löwdin's projections in the DFT code, Au's d orbitals hold 9.62 electrons, and dxy + dx²−y² − (dxz + dyz)/2 − dz² is −0.06, with z along the axis of Vzz. These counts move charge from anions to cations, so they compare only between sites with like neighbours, and to about 0.03 electron. A positive imbalance makes Vzz more positive, but uneven p orbitals, which aren't counted, often outweigh it.", "The gradient at Au is less sure than the known error says. Those of linear gold(I) were 11 to 38% too small, and those of square-planar gold(III) up to 1.9 mm/s off, most of all where the measured one is near zero.", "At Ba1, Ba2, Ga1 and Ga2, a coarser mesh of k-points may change the gradient by up to a quarter, or by 0.04 × 10²¹ V/m² where it is small.", "Where the asymmetry is near 1, Vzz's sign and axis say little."]}, "run_times": {"this_property": ["r²SCAN single point with electric field gradients (9 atoms, 1,764 k-points): 32 s on 16 vCPUs (Intel Xeon).", "r²SCAN single point with electric field gradients on a coarser k-mesh as a check (9 atoms, 750 k-points): 2.2 min on 4 vCPUs (Intel Xeon).", "r²SCAN single point (9 atoms, 384 k-points): 34 s on 16 vCPUs (Intel Xeon).", "Together these used 26 vCPU-minutes."]}}